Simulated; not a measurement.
{"material": "an amorphous solid of 63.4% SiO₂, 36.6% SrO by moles", "nominal_atomic_percent": {"O": 62.03, "Si": 24.07, "Sr": 13.9}, "how_its_cells_were_made": "The learned potential PET-MAD-S 1.6 cooled 6 melts of about 100 atoms (starting temperature 3900 to 4300 K) at 87 to 94 K/ps, with its pressure corrected to DFT's, to 45% of their starting temperature, and then to 300 K in a few ps. VASP, in r²SCAN+rVV10 without spin, then relaxed each glass's atoms and volume at 0 K. Springs kept the hot anions from pairing. So fast a quench leaves more disorder than a real glass has, and the composition may really crystallise or unmix.", "cell": "Number 3 of 6. One cell's values scatter about the glass's.", "atoms_in_the_cell": {"O": 62, "Si": 24, "Sr": 14}, "structure": {"method": "A learned potential's quench, last relaxed in r²SCAN+rVV10 by our DFT code.", "cubic_cell_side_angstrom": 11.434, "positions_angstrom": {"O": [[0.31, 2.54, 7.62], [2.53, 11.33, 9.65], [8.77, 10.25, 9.23], [3.0, 6.91, 0.36], [3.32, 1.41, 0.29], [7.3, 6.83, 4.08], [1.45, 8.92, 9.57], [9.97, 4.39, 1.9], [8.68, 5.17, 5.6], [5.67, 2.82, 0.53], [5.15, 5.43, 8.53], [10.9, 8.68, 4.34], [0.96, 7.31, 7.61], [8.74, 2.86, 11.4], [3.23, 10.38, 6.49], [11.34, 3.48, 11.34], [10.33, 4.78, 7.6], [0.53, 8.74, 1.98], [5.21, 0.04, 4.55], [4.14, 1.9, 9.28], [1.14, 4.65, 6.29], [3.79, 6.33, 6.41], [9.52, 2.71, 6.24], [10.52, 7.82, 9.56], [5.77, 9.65, 6.32], [0.57, 11.42, 2.37], [4.44, 8.73, 8.33], [5.13, 4.17, 6.01], [1.03, 5.51, 1.65], [10.52, 6.8, 2.66], [1.59, 2.28, 9.95], [10.99, 9.6, 7.79], [10.3, 1.93, 1.92], [2.43, 4.43, 11.24], [6.37, 2.36, 3.77], [9.8, 10.94, 0.83], [2.66, 9.97, 2.95], [3.69, 2.08, 4.0], [5.1, 0.71, 2.08], [5.53, 0.33, 10.92], [6.88, 5.83, 0.69], [11.27, 0.84, 5.54], [10.47, 6.12, 0.01], [1.43, 6.98, 4.06], [6.47, 6.47, 6.56], [7.59, 0.16, 5.61], [7.7, 3.88, 7.72], [1.85, 10.22, 0.38], [1.03, 4.62, 9.08], [8.38, 6.25, 9.56], [11.34, 10.99, 9.95], [5.22, 11.27, 8.18], [9.54, 11.29, 3.36], [10.02, 0.59, 7.83], [7.06, 9.48, 4.08], [6.9, 8.23, 1.88], [3.54, 5.01, 2.25], [8.72, 7.76, 6.21], [6.77, 1.72, 9.08], [4.86, 7.93, 3.46], [6.0, 8.1, 10.88], [8.62, 7.88, 0.09]], "Si": [[4.49, 10.01, 7.4], [5.45, 0.91, 9.36], [1.38, 10.37, 10.26], [0.3, 7.79, 3.29], [5.11, 5.52, 6.91], [1.21, 3.75, 10.46], [2.58, 5.53, 1.07], [6.43, 10.59, 5.16], [10.88, 5.69, 1.51], [5.08, 1.4, 3.59], [10.41, 0.3, 2.07], [2.88, 1.39, 10.16], [7.04, 7.39, 0.41], [1.43, 10.11, 1.95], [0.44, 4.16, 7.62], [8.99, 4.16, 6.9], [6.43, 8.08, 3.45], [10.03, 3.14, 0.82], [7.79, 6.6, 5.65], [10.71, 1.63, 6.79], [10.21, 10.69, 8.77], [4.92, 1.44, 0.64], [0.26, 8.32, 8.59], [9.48, 6.94, 10.45]], "Sr": [[5.85, 4.46, 2.31], [4.23, 8.78, 1.11], [6.91, 4.26, 10.03], [9.64, 10.16, 5.65], [2.17, 0.32, 4.75], [6.29, 2.22, 6.67], [3.21, 8.25, 5.17], [8.72, 1.96, 4.02], [11.02, 6.57, 5.85], [6.92, 8.11, 8.55], [9.22, 9.03, 2.21], [3.15, 6.77, 9.07], [8.17, 0.59, 10.81], [2.99, 4.58, 4.7]]}}, "density": {"method": "The volume that VASP's r²SCAN+rVV10 gave after the learned potential's quench.", "known_error": "It was 4% from the measured density (root mean square) in 45 oxide glasses and dense films.", "g_per_cm3": 3.21}, "thermal_conductivity": {"method": "Calculated by the harmonic theory of Allen and Feldman, in r²SCAN+rVV10 without spin, by our plane-wave PAW DFT code. That relaxed the cell's atoms again at its volume, to 0.003 eV/Å, and found its force constants by perturbation theory, at 500 eV and Γ. They were interpolated to 4×4×4 wavevectors, with the long-ranged forces of the Born charges. A mode's diffusivity sums its couplings to the others by the heat flux, and we gave that sum's delta function a Gaussian's standard deviation of 1.3 meV, which is four spacings of the lower half of the modes. The modes have Bose–Einstein statistics, and the structure is frozen at every temperature. Anharmonicity, the long free paths of sound waves, any electrons' heat and a film's interfaces are left out.", "known_error": "It usually reads low, and it failed its check on films. For about 55 bulk oxide glasses at room temperature, it gave a median 0.8 of the measured value, and 0.65 to 1.1 for eight in ten. About a quarter of those were measured as diffusivities, which we multiplied by our own heat capacities. For 19 oxide and nitride films the median was 0.8 too, but that range was 0.5 to 1.6, and it predicted the changes between one laboratory's films no better than assuming none. In–Zn and In–Ga–Zn oxides read 0.45 to 0.75, and no oxide of Hf or Zr could be checked. Other temperatures are nearly unchecked, and the cold values can be much lower still, as Si₃N₄'s was at 100 K.", "at_300_k_w_per_m_k": 0.62, "along_x_y_and_z_at_300_k_w_per_m_k": [0.556, 0.655, 0.649], "by_temperature_w_per_m_k": {"100 K": 0.378, "150 K": 0.474, "200 K": 0.539, "250 K": 0.585, "300 K": 0.62, "400 K": 0.669, "500 K": 0.7, "600 K": 0.72}}, "dielectric_response": {"method": "Perturbation theory in r²SCAN+rVV10 by our DFT code, on a shifted 2×2×2 mesh, with the ions' part from the harmonic modes at Γ. One soft mode can dominate that part in a cell.", "known_error": "These weren't themselves checked against measurements. In 356 oxide cells both constants were a median 2% above those of a method in VASP, whose static constant erred by about 25% against measured oxides. That one was 1.6 to 1.8 times too high for five of nine films with much La or Zr, and only 0.4 to 0.6 of the four highest measured constants, those of Nb₂O₅, SrTa₂O₆, LaLuO₃ and a bismuth borate.", "electronic_dielectric_constant": 2.53, "static_dielectric_constant": 7.73, "mean_born_charges_e": {"O": -1.73, "Si": 3.07, "Sr": 2.41}}, "run_times": ["r²SCAN+rVV10 relaxation, perturbation theory with a field and Allen–Feldman sums in our DFT code (100 atoms): 513 s on 16 vCPUs (AMD EPYC)."]}